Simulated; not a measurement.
{"formula": "SrGeO4H2", "space_group": "I-42d", "property": "relaxed structure and formation energy", "method": {"name": "r²SCAN", "program": "dft", "known_error": "On oxides and halides in our tests, it missed measured formation enthalpies by 0.07 eV per atom and volumes by 1% on average. Its competing phases and elements may have used any of our builds. Put on one zero, their energies agreed within 0.13 meV per atom in nine of ten, but about one magnetic run in fifty ended in another state."}, "notes": ["The hull is built from a list of measured and predicted phases of these elements, in the same method. Most of those were relaxed by a learned potential and then loosely by DFT, which in a few left the potential's cell as it was.", "The formation energy leaves out zero-point energy, which matters with so much hydrogen.", "A real form can lie above another if it is made at high pressure or temperature. DFT can also misrank two forms, as r²SCAN puts rutile above anatase, and hcp Co above bcc.", "The gap in r²SCAN is typically 20 to 30% too narrow, by our tests."], "caution": "Some of these results are doubtful; see the notes after them.", "structure": {"cell": {"a": 7.329, "c": 6.723}, "sites": [["Sr", "4a", 0, 0, 0], ["Ge", "4b", 0, 0, 0.5], ["O", "16e", 0.0871, 0.172, 0.3438], ["H", "8d", 0.6747, 0.25, 0.125]], "relaxed_in": "r²SCAN", "before_relaxation": {"source": "a calculated one from the Materials Project", "space_group": "I-42d", "cell": {"a": 7.426, "c": 6.802}, "sites": [["Sr", "4a", 0, 0, 0], ["Ge", "4b", 0, 0, 0.5], ["O", "16e", 0.0881, 0.1704, 0.3425], ["H", "8d", 0.6724, 0.25, 0.125]]}}, "values": {"formation_energy_eV_per_atom": -1.971, "energy_above_hull_meV_per_atom": 16, "cohesive_energy_eV_per_atom": 4.68, "band_gap_eV": 4.98, "gap_is_direct": false, "least_direct_gap_eV": 5.07, "density_g_per_cm3": 4.16, "volume_Å3_per_atom": 11.28, "magnetic_order": "none", "dimensions_of_bonding": 3, "is_polar": false, "nearest_neighbours_Å": {"O–H": 1.21, "Ge–O": 1.76, "Sr–O": 2.57}, "neighbours": {"Sr": "8 O (4 at 2.57 and 4 at 2.71 Å)", "Ge": "4 O at 1.76 Å [GeO₄ tetrahedron]", "O": "1 H at 1.21 Å, 1 Ge at 1.76 Å and 2 Sr at 2.57 and 2.71 Å", "H": "2 O at 1.21 Å (178° apart)"}, "shortest_distances_of_other_pairs_Å": {"Sr–Ge": 3.36}, "lowest_mixture_of_other_formulas": [{"formula": "SrGe(OH)6", "space_group": "P2_1/c", "share_of_atoms": 0.583, "formation_energy_eV_per_atom": -1.589, "structure_is_by_analogy": true}, {"formula": "SrGeO3", "space_group": "P-1", "share_of_atoms": 0.417, "formation_energy_eV_per_atom": -2.521, "structure_is_from": "the Materials Project"}], "energy_above_that_mixture_meV_per_atom": 7}, "notes_on_the_results": {"notes": ["A learned potential took the relaxation's first steps, and DFT finished it. Its relaxation looked for no distortion of lower symmetry, except any that an order of spins or orbitals brings. A separate calculation of its harmonic phonons, in the same method, gave an imaginary mode. That may mean that the crystal would distort at 0 K. These values are for the structure as given.", "Through its 8 O, Sr shares edges with 4 Sr and 2 Ge, and corners with 4 Ge. Through its 4 O, Ge shares edges with 2 Sr, and corners with 4 Sr.", "The formation energy is relative to fcc Sr (ferromagnetic in r²SCAN, unlike the real metal; the moments lower that metal by about 8 meV per Sr atom), diamond Ge, O₂ molecules and H₂ molecules.", "The crystal lies 16 meV per atom above another structure of this formula, one from our own calculations in space group Cc. That structure has a formation energy of −1.986 eV per atom and 11.6 Å³ per atom, and is listed with 16 atoms in its primitive cell. On its own mesh of k-points, that structure's gap is 4.6 eV in r²SCAN.", "The relaxed crystal is itself among the listed phases, one from the Materials Project, and the Materials Project or the COD lists a sample in its space group.", "No moments survive from a start with parallel spins.", "The band gap is indirect, from a point near k = (0.46, 0, 0.02) to Γ. The least direct gap lies at Γ. Here k is in the reciprocal axes of the conventional cell."]}, "run_times": {"relaxation_and_ground_state": ["r²SCAN single point, 2 runs (16 atoms): 14 s (6×6×6 k-mesh) and 15 s (4×4×4 k-mesh, spin-polarised) on 4 vCPUs (Intel Xeon 6975P-C).", "r²SCAN relaxation (16 atoms, 4×4×4 k-mesh, 5 steps): 9 s on 4 vCPUs (Intel Xeon 6975P-C).", "r²SCAN single point with band energies, 3 runs (16 atoms, 4×4×4 k-mesh): from 11 s (bands at 15 k-points) to 22 s (bands at 61 k-points) on 4 vCPUs (Intel Xeon), summing to 48 s.", "Together these used 5.7 vCPU-minutes."]}}